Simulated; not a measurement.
{"formula": "NbZn3", "space_group": "Pm-3m", "property": "electron–phonon coupling and superconductivity", "method": {"name": "Harmonic phonons and their coupling to the electrons by linear response in r²SCAN, without spin–orbit coupling, and then the isotropic Eliashberg equations, with an assumed μ* of 0.13, the conventional value (arXiv:cond-mat/9604124), which we take at the phonons' root mean square energy", "program": "dft", "known_error": "In our tests on 39 superconductors it gave 0.3 to 5.5 times the measured transition temperature, and typically 1.3 times, on 20 its λ was typically 1.5 times the value inferred from experiment, and a few metals that hardly superconduct, or don't, got transitions of up to 12 K."}, "notes": ["The mesh of phonons stands for a supercell 12 Å wide. The electrons' smearing of 0.4 eV, with which the phonons were calculated, can hide a weak charge-density wave. For the sums over the Fermi surface, the phonons and their coupling were interpolated onto a much denser mesh.", "A transition temperature of zero means that none was found down to 0.1 K."], "caution": "Some of these results are doubtful; see the notes after them.", "values": {"electron_phonon_coupling_lambda": 0.19, "lambda_by_the_element_that_moves": {"Nb": 0.05, "Zn": 0.13}, "three_lowest_branches_share_of_lambda_percent": 30, "most_strongly_coupled_share_of_the_zone_that_gives_half_of_lambda_percent": 41, "superconducting_temperature_K": 0.0, "superconducting_temperature_at_other_mu_star_K": {"0.10": 0, "0.16": 0}, "superconducting_temperature_anisotropic_K": 0.0, "sommerfeld_coefficient_with_phonon_enhancement_mJ_per_K2_per_mol_of_formula_units": 3.6, "states_of_both_spins_at_fermi_level_per_eV_per_atom": 0.32, "plasma_energy_eV": 4.6, "root_mean_square_fermi_speed_1e6_m_per_s": 0.61, "coupling_weighted_logarithmic_mean_phonon_energy_meV": 19, "coupling_weighted_root_mean_square_phonon_energy_meV": 21, "lambda_times_mean_square_phonon_energy_meV2": 82, "phonon_energy_below_which_half_of_lambda_lies_meV": 19, "highest_phonon_energy_meV": 31}, "structure": {"cell": {"a": 3.901}, "sites": [["Nb", "1a", 0, 0, 0], ["Zn", "3c", 0, 0.5, 0.5]], "relaxed_in": "r²SCAN", "starting_structure": "a measured one from the Crystallography Open Database"}, "ground_state": {"method": "r²SCAN", "program": "dft", "energy_above_hull_meV_per_atom": 0, "magnetic_order": "none"}, "notes_on_the_results": {"notes": ["With an eighth of the points on the mesh for the Fermi surface, λ comes out 3% higher. The full mesh's density of states is within 3% of the converged one. The phonons' own mesh wasn't refined. The phonons were calculated directly at none of the wavevectors that would double the primitive cell, so an instability there could be missed."]}, "run_times": {"this_property": ["r²SCAN single point (4 atoms, 128 k-points): 4 s on 4 vCPUs (AMD EPYC).", "r²SCAN relaxation, 2 runs (4 atoms, 2 steps): 6 s (686 k-points) and 11 s (3,456 k-points) on 4 vCPUs (AMD EPYC).", "r²SCAN DFPT electron–phonon coupling with its ground state, Boltzmann resistivity and Eliashberg equations (4 atoms, 9×9×9 k-mesh, 3×3×3 q-mesh, 26×26×26 fine k- and q-mesh): 9.6 min on 16 vCPUs (AMD EPYC).", "Together these used 2.6 vCPU-hours."]}}